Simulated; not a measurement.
{"material": "amorphous Hf₅₄La₄₆ oxide", "family": "amorphous high-κ oxides", "design": {"base": "Hf", "second": "La", "second_percent": 46, "third": null, "third_percent": 0, "fourth": null, "fourth_percent": 0, "nitrogen": 0}, "nominal_atomic_percent": {"Hf": 19.49, "La": 16.61, "O": 63.9}, "method": "The learned potential PET-MAD-S 1.6 cooled 6 melts of about 97 atoms (starting temperature 4200 to 4500 K) at 96 to 280 K/ps, with its pressure corrected to DFT's, to 45% of their starting temperature, and then to 300 K in a few ps. r²SCAN+rVV10 then relaxed each glass's atoms and volume at 0 K. Springs kept the hot anions from pairing. So fast a quench leaves more disorder than a real glass has, and the composition may really crystallise or unmix. VASP then calculated the cells in r²SCAN+rVV10 at one k-point, without spin. A cell counts as relaxed if no force is over 0.15 eV/Å. A learned potential proposes how the ions follow a strain or a field, and directions in which it slides are pinned. That can leave one cell's modulus a fifth too high. The moduli are Voigt's averages, an upper bound. Neighbours are counted within 1.32 times the cation's usual distance to its three nearest anions, and their means are over the cations. The mean bond length averages each kind of bond's median. The formation energy is from the elements' crystals and molecules, whose runs had their own cutoff and k-meshes, with no correction. The electrons' responses are plain r²SCAN's. The spectrum is of independent electrons on a finer mesh, with the empty bands raised by HSE06's shift. Tauc's line is fitted where α is 30,000 to 200,000 per cm, and no gap is given where it ends well below the cells' lowest transitions. The index is at 633 nm, from ε∞ in a finite field, with that spectrum's dispersion.", "check_against_measurements": {"summary": "Against measurements on dense films and bulk glasses of oxides and oxynitrides, this method's mean error, and its root-mean-square error in a change, were: density 1% low and 5% (45 cases); Young's modulus 18% low and 21% (29 cases); index 1% high and 3% (34 cases); dielectric constant κ 3% low and 37% (76 cases); Tauc gap 13% low and 23% (31 cases, and 1 with no value). Over amorphous materials of all sorts, they were 1% high and 2% for 50 bond lengths, and 1% high and 13% for 53 coordination numbers. No formation energy or thermal conductivity was compared.", "properties": {"density": {"bar": "met", "least_change_taken_as_resolved": "12%"}, "Young's modulus": {"bar": "missed, with an error in a change of 21% (23% among films), against a bar of 11% and 64% for predicting no change", "least_change_taken_as_resolved": "26%"}, "refractive index": {"bar": "missed, with an error in a change of 4.1% among films, against a bar of 3.5% and 19% for predicting no change", "least_change_taken_as_resolved": "7%"}, "dielectric constant κ": {"bar": "missed, with an error in a change of 37% (45% among films), against a bar of 15% and 90% for predicting no change", "least_change_taken_as_resolved": "57%"}, "Tauc gap": {"bar": "missed, with an error in a change of 23%, against a bar of 9% and 39% for predicting no change", "least_change_taken_as_resolved": "26%"}, "mean bond length": {"bar": "missed, with an error in a change of 2.7% among films, against a bar of 2% and 22% for predicting no change", "least_change_taken_as_resolved": "4%"}, "mean coordination number": {"bar": "missed, with an error in a change of 13% (15% among films), against a bar of 10% and 69% for predicting no change", "least_change_taken_as_resolved": "17%"}}}, "known_limit": "In the comparison with measurements, five of nine films with much La or Zr had a calculated κ of 1.6 to 1.8 times the measured one, though two of LaLuO₃ had a third too little. So a rise in κ that comes from adding either may not be real.", "density_g_per_cm3": {"mean": 7.796, "standard_error": 0.042, "cells": 6}, "youngs_modulus_gpa": {"mean": 109.434, "standard_error": 2.521, "cells": 6}, "refractive_index": {"mean": 2.057, "standard_error": 0.004, "cells": 4}, "static_dielectric_constant": {"mean": 22.331, "standard_error": 1.034, "cells": 4}, "tauc_gap_ev": {"mean": 5.432, "standard_error": 0.031, "cells": 4}, "mean_coordination": {"mean": 6.533, "standard_error": 0.032, "cells": 6}, "mean_bond_length_angstrom": {"mean": 2.299, "standard_error": 0.002, "cells": 6}, "formation_energy_ev_per_atom": {"mean": -3.762, "standard_error": 0.008, "cells": 6}, "reuss_lower_bound_on_youngs_modulus_gpa": 94.095, "neighbours": {"Hf": {"O": {"number": 5.912, "median_distance_angstrom": 2.084}}, "La": {"O": {"number": 7.271, "median_distance_angstrom": 2.507}}, "O": {"Hf": {"number": 1.812, "median_distance_angstrom": 2.084}, "La": {"number": 1.876, "median_distance_angstrom": 2.507}}}, "spectrum": {"note": "Near and below the gap it includes the defect states that so fast a quench leaves.", "photon_energy_ev": [4.4, 4.9, 5.4, 5.9, 6.4, 6.9, 7.4, 7.9, 8.4], "epsilon_2": [0.0, 0.0, 0.027, 0.362, 1.418, 3.136, 4.553, 4.88, 5.001]}, "notes_on_the_results": {"remarks": ["1 of the 6 melts showed Bragg peaks at first, and ended amorphous only when cooled again, faster.", "HSE06's highest filled and lowest empty levels at Γ, which may be a defect's, lie 5.30, 5.28, 5.09, 5.37 eV apart in the cells. It puts the six levels on each side of the gap 1.12 eV further apart, on average, than r²SCAN does.", "Tauc's line is fitted to the cells' mean r²SCAN spectrum of independent electrons, raised by that much, where α is 30,000 to 200,000 cm⁻¹. α first reaches 10,000 cm⁻¹ at 5.60 eV and 100,000 cm⁻¹ at 6.20 eV.", "The cells' own indices are 2.054, 2.063, 2.048, 2.065, and those cells' mean density is 7.761 g/cm³."]}, "run_times": ["melt and quench on the learned potential PET-MAD-S 1.6 (with VASP's single points, to correct its pressure), 6 runs (97 atoms): 4,872 to 12,311 s each on 4 vCPUs (AMD EPYC, Intel Xeon).", "r²SCAN+rVV10 relaxation in VASP, 6 runs (97 atoms): 567 to 5,102 s each on 16 vCPUs (AMD EPYC, Intel Xeon).", "r²SCAN response to a field in VASP, 4 runs (97 atoms): 1,496 to 4,645 s each on 16 vCPUs (AMD EPYC, Intel Xeon).", "r²SCAN+rVV10 force constants in VASP, 4 runs (97 atoms): 1,140 to 1,672 s each on 16 vCPUs (AMD EPYC, Intel Xeon).", "r²SCAN+rVV10 elastic constants in VASP, 6 runs (97 atoms): 1,439 to 3,985 s each on 16 vCPUs (AMD EPYC, Intel Xeon).", "HSE06 levels in VASP, 4 runs (97 atoms): 322 to 660 s each on 16 vCPUs (AMD EPYC, Intel Xeon).", "r²SCAN optical spectrum in VASP, 4 runs (97 atoms): 1,257 to 1,383 s each on 16 vCPUs (AMD EPYC)."]}